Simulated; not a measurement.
{"formula": "C14H18Fe", "space_group": "P-1", "property": "Bader charges", "method": {"name": "r²SCAN+rVV10, with Bader's analysis of the density", "program": "our DFT code", "known_error": "In our tests on over 100 crystals, our DFT code's and VASP's mean charges of an element differed by 0.01 e in the median, and by about 0.3 e at most, in perchlorates, where our DFT code's match a calculation with all the electrons."}, "notes": ["Sites are numbered by element in the order of the structure's list, and are given only where an element's atoms differ by 0.05 e or more.", "A Bader charge is not an oxidation state: in a salt it's usually smaller, and in an alloy it also counts how the atoms share the space.", "Our own script averages the atoms' charges, and gives any maximum of the density on a bond between two like atoms of a non-metal or metalloid to those atoms.", "The remaining notes are on the crystal's structure and ground state.", "Without a U, the gap in r²SCAN+rVV10 of a compound with moments on an open d shell can be several times too narrow.", "r²SCAN+rVV10 can choose the wrong magnetic order, or give one to a crystal that really has none."], "caution": "The crystal's structure or ground state is in some doubt; see the notes after the results.", "values": {"mean_charges_e": {"Fe": 0.77, "C": -0.07, "H": 0.01}, "charges_of_unlike_sites_e": {"C1": 0.0, "C2": 0.01, "C3": -0.11, "C4": -0.12, "C5": -0.11, "C6": 0.01, "C7": -0.19, "C8": -0.18, "C9": -0.12, "C10": -0.11, "C11": 0.01, "C12": -0.11, "C13": 0.01, "C14": 0.0}, "mean_basin_volumes_Å3": {"Fe": 10.5, "C": 9.3, "H": 6.9}}, "structure": {"cell": {"a": 7.322, "b": 8.674, "c": 9.711, "alpha": 64.98, "beta": 76.72, "gamma": 75.72}, "sites": [["Fe", "2i", 0.0271, 0.0765, 0.369], ["C", "2i", 0.1804, 0.6882, 0.9218], ["C", "2i", 0.193, 0.5441, 0.6645], ["C", "2i", 0.1914, 0.792, 0.7533], ["C", "2i", 0.1962, 0.7258, 0.6382], ["C", "2i", 0.2068, 0.9729, 0.6784], ["C", "2i", 0.2109, 0.0898, 0.754], ["C", "2i", 0.2405, 0.8619, 0.49], ["C", "2i", 0.2473, 0.0132, 0.5147], ["C", "2i", 0.2605, 0.9075, 0.3261], ["C", "2i", 0.2719, 0.1541, 0.3664], ["C", "2i", 0.2747, 0.7872, 0.2494], ["C", "2i", 0.2941, 0.0838, 0.2516], ["C", "2i", 0.3, 0.33, 0.3387], ["C", "2i", 0.3526, 0.1749, 0.0838], ["H", "2i", 0.1061, 0.5801, 0.9561], ["H", "2i", 0.1037, 0.7656, 0.9881], ["H", "2i", 0.1362, 0.4708, 0.7829], ["H", "2i", 0.1044, 0.539, 0.5904], ["H", "2i", 0.147, 0.0403, 0.8744], ["H", "2i", 0.1315, 0.2187, 0.6985], ["H", "2i", 0.1843, 0.6894, 0.3159], ["H", "2i", 0.2203, 0.3699, 0.4313], ["H", "2i", 0.2303, 0.8565, 0.1358], ["H", "2i", 0.2518, 0.4265, 0.2315], ["H", "2i", 0.2878, 0.1357, 0.0156], ["H", "2i", 0.312, 0.3147, 0.0478], ["H", "2i", 0.3226, 0.6349, 0.9567], ["H", "2i", 0.336, 0.4756, 0.6399], ["H", "2i", 0.357, 0.1043, 0.7494], ["H", "2i", 0.4205, 0.7187, 0.2342], ["H", "2i", 0.4502, 0.3337, 0.3327], ["H", "2i", 0.5071, 0.147, 0.0532]], "relaxed_in": "r²SCAN+rVV10", "starting_structure": "a measured one from the Crystallography Open Database"}, "ground_state": {"method": "r²SCAN+rVV10", "program": "our DFT code", "energy_above_hull_meV_per_atom": 126, "magnetic_order": "ferromagnetic", "kind_of_order_is_decided_in_this_method": false}, "notes_on_the_results": {"notes": ["The remaining notes are on the crystal's structure and ground state.", "Its volume ends 5% smaller than in the measured structure from which it began. The calculation leaves out thermal and zero-point expansion.", "The magnetic order is undecided, since the lowest states are too close to rank with confidence."]}, "run_times": {"this_property": ["Our DFT code, r²SCAN+rVV10 single point with Bader charges (66 atoms, 72 k-points, spin-polarised): 1.8 min on 16 vCPUs (Intel Xeon)."]}}